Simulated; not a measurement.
{"formula": "MnInZrF7", "space_group": "Cmcm", "property": "magnetic ground state among collinear orders", "method": {"name": "r²SCAN+U (U = 1.7 eV on Mn)", "program": "dft", "known_error": "On oxides and halides with a U in our tests, it told rightly whether a magnet has a net moment or is an antiferromagnet in 158 of 184, missed measured ordered moments by 0.3 μB on average, and gave an order to 10 of 11 that really have none. Its competing phases and elements may have used any of our builds. Put on one zero, their energies agreed within 0.13 meV per atom in nine of ten, but about one magnetic run in fifty ended in another state."}, "notes": ["The moments are spins alone, and a site's is that within a sphere whose radius is about 0.4 of its atom's shortest bond.", "In our tests on five chlorides and bromides, the gap in r²SCAN with a U was up to 1.5 eV too narrow. We have tested no fluoride, whose gap may be several eV too narrow."], "caution": "Some of these results are doubtful; see the notes after them.", "values": {"magnetic_order": "antiferromagnetic", "kind_of_order_is_decided_in_this_method": false, "net_moment_μB_per_formula_unit": 0.0, "site_moments_μB": {"Mn": [4.29, -4.29]}, "list_of_orders": [{"order": "the ground state's order (spins opposed in half of the Mn–Mn pairs at 5.47 Å, half at 5.90 Å and half at 6.41 Å)", "energy_meV_per_magnetic_atom": -0.5}, {"order": "spins opposed in half of the Mn–Mn pairs at 5.47 Å, half at 5.90 Å and all at 6.41 Å", "energy_meV_per_magnetic_atom": -0.3}, {"order": "spins opposed in half of the Mn–Mn pairs at 5.47 Å, half at 5.90 Å and none at 6.41 Å", "energy_meV_per_magnetic_atom": -0.3}, {"order": "spins opposed in half of the Mn–Mn pairs at 5.47 Å, all at 5.90 Å and half at 6.41 Å", "energy_meV_per_magnetic_atom": -0.3}, {"order": "spins opposed in all of the Mn–Mn pairs at 5.47 Å, all at 5.90 Å and none at 6.41 Å", "energy_meV_per_magnetic_atom": -0.1}, {"order": "parallel spins", "energy_meV_per_magnetic_atom": 0}]}, "structure": {"cell": {"a": 6.68, "b": 10.944, "c": 8.29}, "sites": [["Mn", "4c", 0, 0.3082, 0.25], ["In", "4a", 0, 0, 0], ["Zr", "4c", 0, 0.6904, 0.25], ["F", "4c", 0, 0.5042, 0.25], ["F", "8f", 0, 0.3003, 0.506], ["F", "8g", 0.1825, 0.848, 0.25], ["F", "8g", 0.1975, 0.141, 0.25]], "relaxed_in": "r²SCAN+U (U = 1.7 eV on Mn)", "starting_structure": "a calculated one from the Open Quantum Materials Database"}, "ground_state": {"method": "r²SCAN+U", "program": "dft", "energy_above_hull_meV_per_atom": 12}, "notes_on_the_results": {"notes": ["By their coarse meshes of k-points, the list's energies can be several meV off.", "The lowest orders that were compared lie within 1 meV per magnetic atom of each other, so in this method the crystal would order only below about 10 K, if at all, unless other pairs of spins couple more strongly.", "The magnetic order is undecided, since the lowest states are too close to rank with confidence. One of them has a net moment of 5.0 μB per formula unit, and the values are for another. Spins are opposed in half of the Mn–Mn pairs at 5.47 Å and in half at 5.90 Å. The spins form alternating (111) layers, 4.7 Å apart.", "This is the lowest state found from nine collinear starts. The list's distances and energies, per Mn, are from rougher runs with fewer k-points, on the structure relaxed from parallel spins. With the full k-points, and relaxed only where that promised a gain, this state lies 0.5 meV per Mn below parallel spins. Relaxing this order promised next to no gain, so its structure is the one to which the parallel start relaxed. In the rougher runs, an opposed order at −0.5 meV per Mn has a gap in r²SCAN+U that is 0.05 eV wider than parallel spins'. The list leaves out further states, from −0.2 up."]}}